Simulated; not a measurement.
{"formula": "Na2Mg2F7", "space_group": "Fd-3m", "property": "magnetic ground state among collinear orders", "method": {"name": "r²SCAN", "program": "dft", "known_error": "On oxides and halides that come out as metals without a U in our tests, it told rightly whether a magnet has a net moment or is an antiferromagnet in 25 of 44, and gave moments to 32 of 38 that have no magnetic order. Its competing phases and elements may have used any of our builds. Put on one zero, their energies agreed within 0.13 meV per atom in nine of ten, but about one magnetic run in fifty ended in another state."}, "notes": ["The moments are spins alone, and a site's is that within a sphere whose radius is about 0.4 of its atom's shortest bond.", "A label such as F1 counts that element's sites, in the structure's order.", "r²SCAN can give a metal moments that are too large, or that the real one lacks, and can choose the wrong order."], "caution": "Some of these results are doubtful; see the notes after them.", "values": {"magnetic_order": "ferromagnetic", "kind_of_order_is_decided_in_this_method": false, "net_moment_μB_per_formula_unit": 1.0, "magnetisation_T": 0.086, "site_moments_μB": {"F1": 0.22, "F2": 0.13}, "spin_polarisation_at_fermi_level_percent": -100, "whole_band_gap_of_the_insulating_spin_eV": 8.41, "list_of_orders": [{"order": "parallel spins", "energy_meV_per_magnetic_atom": 0}, {"order": "spins opposed in half of the F1–F1 pairs at 4.44 Å", "energy_meV_per_magnetic_atom": 2.0}, {"order": "spins opposed in all of the F1–F1 pairs at 4.44 Å", "energy_meV_per_magnetic_atom": 2.1}, {"order": "spins opposed in 3/4 of the F1–F1 pairs at 4.44 Å", "energy_meV_per_magnetic_atom": 3.2}]}, "structure": {"origin_choice": 2, "cell": {"a": 10.258}, "sites": [["Na", "16c", 0, 0, 0], ["Mg", "16d", 0.5, 0.5, 0.5], ["F", "8a", 0.125, 0.125, 0.125], ["F", "48f", 0.4266, 0.125, 0.125]], "relaxed_in": "r²SCAN", "starting_structure": "a calculated one from the Alexandria database"}, "ground_state": {"method": "r²SCAN", "program": "dft", "energy_above_hull_meV_per_atom": 88}, "notes_on_the_results": {"notes": ["By their coarse meshes of k-points, the list's energies can be several meV off.", "The polarisation is averaged over about 0.1 eV, and is negative since it favours the minority spin.", "The magnetic order is undecided, since the lowest states are too close to rank with confidence. One of them has opposed spins and no net moment, and the values are for another.", "This is the lowest state found from six collinear starts. The list's distances and energies, per F, are from rougher runs with fewer k-points, on the structure relaxed from parallel spins. With the two compared states relaxed and with the full k-points, the best other state lies 0.6 meV per F higher. The list leaves out further states, from +6.9 up.", "The ground state's Fermi level lies less than 0.1 eV below a gap of about 7.9 eV, with 2 holes between them for every 22 atoms. It is a half-metal, with its gap in the majority spin. The crystal's carriers and moments are those of holes in its anions' p bands. A functional without exact exchange spreads such holes too far, and so can a hybrid on the same symmetric structure. A real crystal would probably trap them, on single anions or in bonds between two, and not be a magnetic metal."]}}